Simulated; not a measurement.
{"material": "amorphous B₀.₅Si₀.₅N₁.₁₇ on SiGe", "family": "amorphous insulators on silicon, germanium and other cubic channels", "design": {"channel": "SiGe", "host": "Si", "guest": "B", "share": 0.5, "nitrogen": 1}, "what": "one periodic stack of amorphous B₀.₅Si₀.₅N₁.₁₇ and SiGe(001), with two interfaces", "formula": "B40Ge44N104Si84", "method": "A stack is periodic, with two abrupt interfaces on SiGe(001), and has no native oxide, interlayer, hydrogen or fixed charge. The insulator has just enough extra anions to take the electrons of the faces' cut bonds. The channel is an unstrained, ordered cell of eight atoms, and not a random alloy. The insulator was melted and quenched between the faces by the learned potential PET-MAD, with every mass set to 25 u, under restraints that keep the channel whole, its back bonds free of anions, the anions apart and the film unpolarised. Then r²SCAN relaxed it for up to about eight steps at one k-point, with the channel's inner planes held, and lined up the two sides by the potentials at their atoms. The insulator's edges are medians over 5 cells of the glass alone, which PET-MAD quenched and r²SCAN relaxed. They are from PBE0 with 1/ε∞ of exact exchange, in one snapshot of PET-MAD's zero-point and 300 K vibrations. The channel's edges are HSE06's at r²SCAN's lattice, with the valence edge raised as spin–orbit coupling raises r²SCAN's. The code is our DFT code, but for the channel's lattice and spin–orbit shift and the glass's ε∞, which are VASP's.", "check_against_measurements": {"summary": "This method failed its check, against internal photoemission from one group on 12 channels and photoemission from seven groups on silicon. Between channels, a change in the insulator's conduction edge over the channel's valence edge was 0.68 eV off (root mean square), where 0.5 was allowed and predicting no change gives 0.70. A change of insulator was 0.69 eV off for electrons, against 0.64, and 0.87 for holes, against 0.92. Without silica, both were about twice as far off as predicting no change. Against internal photoemission, the conduction edges of insulators other than silica lay 0.5 eV too low on silicon, on average, and 0.5 eV too high on germanium. Barriers for holes were 0.7 eV too high on average, and Al₂O₃'s and HfO₂'s on silicon 0.9 to 2.3 eV too high. Nine of the alloy channels weren't compared, SiGe among them. The channel's gap, which the barrier for electrons subtracts, is unchecked, as are the density, the permittivity and the bonds.", "properties": {}}, "caveats": ["The potential feels no long-range field, and it sets where the ions near the interface end up, and so the interface's dipole. Melting eight pairs again in r²SCAN moved their mean barriers by up to 0.7 eV, and the standard errors leave that out.", "A stack has a gap if r²SCAN gives it over 0.3 eV at its one k-point. The others are averaged in, and the mean is unsound if they are the majority.", "By our own rule, a cell is partly crystallised if its cations' strongest Bragg peak is over half a perfect crystal's. Glassy ones have 0.15 to 0.4 of it, and some lie between.", "The hybrid's gaps of these glasses can miss those of real films by about 2 eV either way. Silica's is 9.9 eV against a measured 8.9 (Afanas'ev and Stesmans, 2000)."], "this_stack": {"electron_barrier_ev": null, "hole_barrier_ev": null, "r2scan_gap_at_one_k_point_ev": 0.048}, "mean_of_all_stacks": {"electron_barrier_ev": null, "hole_barrier_ev": null, "percent_with_a_gap": 0.0}, "partly_crystallised": false, "strongest_bragg_peak_of_the_cations": 0.145, "mean_atom_of_the_channel_faces": {"bonds_to_insulator_anions": 1.812, "bonds_to_insulator_cations": 0.188, "bonds_along_the_face": 0.125, "share_with_under_four_bonds": 0.125}, "largest_force_left_ev_angstrom": 0.164, "quench_ps": 13.8, "structure_from_learned_potential": {"lattice_angstrom": [[11.106, 0.0, 0.0], [0.0, 11.106, 0.0], [0.0, 0.0, 32.319]], "sites_fractional": [["Si", 0.9828, 0.0277, 0.4526], ["Ge", 0.228, 0.2629, 0.4288], ["Si", 0.9976, 0.4871, 0.42], ["Ge", 0.262, 0.7836, 0.4192], ["Si", 0.5012, 0.9535, 0.4415], ["Ge", 0.7812, 0.274, 0.4334], ["Si", 0.5128, 0.4758, 0.4201], ["Ge", 0.7229, 0.683, 0.4262], ["Si", 0.1173, 0.368, 0.3785], ["Ge", 0.3942, 0.1271, 0.3972], ["Si", 0.1001, 0.8999, 0.3908], ["Ge", 0.3761, 0.6185, 0.3858], ["Si", 0.6366, 0.3588, 0.3808], ["Ge", 0.8862, 0.1213, 0.3926], ["Si", 0.6233, 0.8572, 0.3911], ["Ge", 0.8816, 0.6189, 0.379], ["Si", 0.9955, 0.2391, 0.3422], ["Ge", 0.25, 0.0102, 0.349], ["Si", 0.0063, 0.7586, 0.344], ["Ge", 0.2453, 0.5008, 0.3421], ["Si", 0.5005, 0.2411, 0.3441], ["Ge", 0.7464, 0.9977, 0.349], ["Si", 0.5025, 0.746, 0.3439], ["Ge", 0.7473, 0.4968, 0.3399], ["Si", 0.1223, 0.125, 0.3007], ["Ge", 0.3778, 0.375, 0.3007], ["Si", 0.1223, 0.625, 0.3007], ["Ge", 0.3778, 0.875, 0.3007], ["Si", 0.6223, 0.125, 0.3007], ["Ge", 0.8778, 0.375, 0.3007], ["Si", 0.6223, 0.625, 0.3007], ["Ge", 0.8778, 0.875, 0.3007], ["Si", 0.0027, 0.0, 0.2577], ["Ge", 0.2472, 0.25, 0.2577], ["Si", 0.0027, 0.5, 0.2577], ["Ge", 0.2472, 0.75, 0.2577], ["Si", 0.5027, 0.0, 0.2577], ["Ge", 0.7472, 0.25, 0.2577], ["Si", 0.5027, 0.5, 0.2577], ["Ge", 0.7472, 0.75, 0.2577], ["Si", 0.1223, 0.375, 0.2148], ["Ge", 0.3778, 0.125, 0.2148], ["Si", 0.1223, 0.875, 0.2148], ["Ge", 0.3778, 0.625, 0.2148], ["Si", 0.6223, 0.375, 0.2148], ["Ge", 0.8778, 0.125, 0.2148], ["Si", 0.6223, 0.875, 0.2148], ["Ge", 0.8778, 0.625, 0.2148], ["Si", 0.0027, 0.25, 0.1718], ["Ge", 0.2472, 0.0, 0.1718], ["Si", 0.0027, 0.75, 0.1718], ["Ge", 0.2472, 0.5, 0.1718], ["Si", 0.5027, 0.25, 0.1718], ["Ge", 0.7472, 0.0, 0.1718], ["Si", 0.5027, 0.75, 0.1718], ["Ge", 0.7472, 0.5, 0.1718], ["Si", 0.1223, 0.125, 0.1289], ["Ge", 0.3778, 0.375, 0.1289], ["Si", 0.1223, 0.625, 0.1289], ["Ge", 0.3778, 0.875, 0.1289], ["Si", 0.6223, 0.125, 0.1289], ["Ge", 0.8778, 0.375, 0.1289], ["Si", 0.6223, 0.625, 0.1289], ["Ge", 0.8778, 0.875, 0.1289], ["Si", 0.0055, 0.0021, 0.0833], ["Ge", 0.2549, 0.2478, 0.0852], ["Si", 0.0163, 0.494, 0.0863], ["Ge", 0.2484, 0.7462, 0.0831], ["Si", 0.507, 0.0005, 0.0896], ["Ge", 0.7526, 0.2507, 0.0852], ["Si", 0.5062, 0.5013, 0.0835], ["Ge", 0.7453, 0.7533, 0.0876], ["Si", 0.1371, 0.3681, 0.0394], ["Ge", 0.407, 0.1372, 0.0463], ["Si", 0.126, 0.8764, 0.0395], ["Ge", 0.3936, 0.6356, 0.0387], ["Si", 0.6256, 0.3706, 0.0404], ["Ge", 0.8959, 0.1429, 0.0399], ["Si", 0.6311, 0.8923, 0.0464], ["Ge", 0.8921, 0.6348, 0.0526], ["Si", 0.0026, 0.283, 0.9905], ["Ge", 0.2733, 0.0132, 0.008], ["Si", 0.9807, 0.7588, 0.9997], ["Ge", 0.2834, 0.4813, 0.998], ["Si", 0.5712, 0.199, 0.9985], ["Ge", 0.7287, 0.049, 0.0053], ["Si", 0.4954, 0.8038, 0.0], ["Ge", 0.781, 0.4941, 0.0106], ["N", 0.3162, 0.1361, 0.7261], ["N", 0.4975, 0.0243, 0.692], ["B", 0.5804, 0.2361, 0.7765], ["N", 0.1958, 0.1481, 0.9897], ["B", 0.541, 0.7597, 0.9237], ["N", 0.9646, 0.9427, 0.7827], ["B", 0.233, 0.3263, 0.5437], ["N", 0.5477, 0.5846, 0.8401], ["B", 0.7439, 0.8977, 0.5688], ["Si", 0.9118, 0.7872, 0.5822], ["Si", 0.7288, 0.2843, 0.5277], ["N", 0.7778, 0.0385, 0.9484], ["B", 0.8791, 0.6857, 0.8379], ["N", 0.1231, 0.2616, 0.5346], ["Si", 0.4811, 0.7389, 0.8296], ["N", 0.3274, 0.0602, 0.8352], ["N", 0.8841, 0.4099, 0.4479], ["N", 0.8169, 0.6555, 0.4733], ["B", 0.2333, 0.5334, 0.5869], ["N", 0.5077, 0.3795, 0.464], ["B", 0.2079, 0.5191, 0.47], ["B", 0.7079, 0.7534, 0.8749], ["N", 0.3234, 0.6272, 0.5801], ["B", 0.0619, 0.0021, 0.7617], ["N", 0.3109, 0.8155, 0.6362], ["B", 0.0304, 0.5475, 0.7072], ["N", 0.1611, 0.8555, 0.4995], ["B", 0.6832, 0.3729, 0.882], ["N", 0.2525, 0.623, 0.4954], ["B", 0.0765, 0.834, 0.531], ["Si", 0.0112, 0.5386, 0.6232], ["N", 0.5217, 0.2879, 0.7368], ["N", 0.9118, 0.4115, 0.9855], ["N", 0.0397, 0.8786, 0.5694], ["Si", 0.6895, 0.1355, 0.9143], ["Si", 0.3672, 0.6571, 0.5301], ["N", 0.9459, 0.4609, 0.9061], ["N", 0.2745, 0.0671, 0.5159], ["N", 0.5554, 0.5288, 0.7039], ["B", 0.8819, 0.6993, 0.6824], ["Si", 0.3645, 0.2886, 0.7255], ["N", 0.9695, 0.9223, 0.9153], ["N", 0.9531, 0.5815, 0.827], ["B", 0.9035, 0.8364, 0.8904], ["B", 0.1446, 0.6605, 0.942], ["Si", 0.1214, 0.9097, 0.9001], ["Si", 0.517, 0.9251, 0.5379], ["N", 0.6351, 0.0497, 0.8725], ["N", 0.4746, 0.0798, 0.5492], ["B", 0.9848, 0.6185, 0.5411], ["N", 0.9651, 0.5744, 0.7451], ["N", 0.568, 0.1303, 0.6209], ["B", 0.5509, 0.0377, 0.6504], ["N", 0.844, 0.925, 0.467], ["N", 0.8162, 0.2312, 0.626], ["Si", 0.4472, 0.0105, 0.8027], ["Si", 0.391, 0.3937, 0.4984], ["N", 0.7276, 0.5311, 0.7855], ["Si", 0.5879, 0.4952, 0.4905], ["B", 0.8825, 0.3051, 0.595], ["B", 0.4072, 0.8922, 0.937], ["Si", 0.2724, 0.6876, 0.7979], ["B", 0.8874, 0.1198, 0.6298], ["N", 0.4437, 0.9683, 0.9036], ["Si", 0.9293, 0.303, 0.9029], ["N", 0.7191, 0.4365, 0.5108], ["N", 0.8831, 0.0318, 0.6631], ["B", 0.5898, 0.8267, 0.6172], ["B", 0.2115, 0.0174, 0.8229], ["N", 0.413, 0.7602, 0.9296], ["N", 0.5173, 0.8972, 0.8285], ["N", 0.5339, 0.7977, 0.7137], ["Si", 0.3914, 0.6896, 0.6258], ["Si", 0.6588, 0.2574, 0.6222], ["N", 0.3697, 0.5706, 0.6571], ["B", 0.8481, 0.9089, 0.6514], ["N", 0.1644, 0.5234, 0.6259], ["N", 0.7423, 0.4637, 0.8581], ["N", 0.5545, 0.1229, 0.7992], ["N", 0.7688, 0.0515, 0.8098], ["Si", 0.0379, 0.3864, 0.5508], ["B", 0.409, 0.0401, 0.7231], ["Si", 0.6262, 0.3869, 0.7093], ["N", 0.3296, 0.2149, 0.9107], ["N", 0.9973, 0.0671, 0.5065], ["N", 0.3941, 0.9158, 0.9812], ["Si", 0.057, 0.6026, 0.7877], ["B", 0.3334, 0.5024, 0.93], ["N", 0.7669, 0.2706, 0.9013], ["N", 0.3541, 0.2794, 0.5336], ["N", 0.7662, 0.4034, 0.7286], ["N", 0.7632, 0.6609, 0.6995], ["N", 0.6759, 0.3036, 0.7925], ["N", 0.3782, 0.5467, 0.8924], ["N", 0.3859, 0.4109, 0.9565], ["N", 0.2636, 0.4036, 0.467], ["N", 0.1928, 0.4434, 0.5573], ["Si", 0.0448, 0.8512, 0.8177], ["B", 0.7226, 0.4054, 0.7739], ["N", 0.6065, 0.5781, 0.4452], ["Si", 0.2455, 0.4823, 0.6686], ["Si", 0.7322, 0.0237, 0.4929], ["Si", 0.137, 0.7084, 0.4755], ["N", 0.9705, 0.0817, 0.5954], ["B", 0.8614, 0.9999, 0.7962], ["N", 0.2047, 0.5444, 0.7878], ["B", 0.0479, 0.9771, 0.5993], ["Si", 0.8966, 0.4671, 0.8556], ["N", 0.3303, 0.7315, 0.8451], ["N", 0.9416, 0.7939, 0.8507], ["N", 0.349, 0.3627, 0.678], ["N", 0.8738, 0.2638, 0.5502], ["B", 0.0358, 0.3147, 0.8151], ["Si", 0.3167, 0.6956, 0.8948], ["N", 0.7696, 0.0233, 0.5451], ["B", 0.5481, 0.9352, 0.8725], ["N", 0.7889, 0.5977, 0.9633], ["N", 0.7925, 0.7891, 0.9065], ["Si", 0.47, 0.4573, 0.6664], ["N", 0.6101, 0.8709, 0.5743], ["N", 0.3971, 0.8249, 0.5292], ["N", 0.0928, 0.0237, 0.7191], ["N", 0.2297, 0.562, 0.9495], ["N", 0.3582, 0.8986, 0.4499], ["B", 0.2154, 0.879, 0.6369], ["N", 0.7524, 0.6828, 0.8416], ["N", 0.6061, 0.766, 0.9624], ["N", 0.4083, 0.9461, 0.755], ["N", 0.6007, 0.3647, 0.6545], ["Si", 0.3387, 0.0717, 0.8887], ["N", 0.0964, 0.3268, 0.7812], ["N", 0.1006, 0.5666, 0.4492], ["N", 0.967, 0.5025, 0.5225], ["N", 0.0275, 0.6522, 0.9629], ["Si", 0.8597, 0.7881, 0.4957], ["Si", 0.4571, 0.3042, 0.9243], ["B", 0.6842, 0.5645, 0.83], ["Si", 0.846, 0.5038, 0.4889], ["N", 0.601, 0.916, 0.6488], ["N", 0.0094, 0.7262, 0.5124], ["N", 0.1223, 0.7457, 0.7911], ["N", 0.7348, 0.1862, 0.4831], ["B", 0.8724, 0.9458, 0.9474], ["N", 0.5479, 0.3904, 0.8884], ["B", 0.3709, 0.1434, 0.5327], ["Si", 0.1881, 0.1684, 0.9384], ["Si", 0.6026, 0.6703, 0.6884], ["N", 0.9624, 0.3203, 0.8489], ["N", 0.1337, 0.9383, 0.8472], ["B", 0.5553, 0.1487, 0.5765], ["Si", 0.7596, 0.7481, 0.9564], ["N", 0.17, 0.0415, 0.7814], ["N", 0.9746, 0.644, 0.5849], ["N", 0.5842, 0.7848, 0.8828], ["N", 0.1442, 0.4809, 0.7087], ["Si", 0.9276, 0.5338, 0.951], ["Si", 0.9033, 0.1033, 0.5474], ["B", 0.45, 0.8179, 0.7485], ["Si", 0.8048, 0.5548, 0.7398], ["N", 0.4613, 0.5335, 0.5182], ["Si", 0.134, 0.1387, 0.5033], ["N", 0.8139, 0.8669, 0.6115], ["N", 0.4126, 0.7241, 0.7764], ["Si", 0.2014, 0.4133, 0.7574], ["Si", 0.0134, 0.9594, 0.6806], ["N", 0.6265, 0.2581, 0.5672], ["N", 0.966, 0.4006, 0.6], ["N", 0.177, 0.7566, 0.9132], ["N", 0.5656, 0.2035, 0.9454], ["Si", 0.2987, 0.9168, 0.4998], ["B", 0.6566, 0.0815, 0.827], ["B", 0.4932, 0.5082, 0.8714], ["N", 0.2059, 0.0298, 0.9148], ["N", 0.9175, 0.8277, 0.6788], ["B", 0.5473, 0.9026, 0.6891], ["N", 0.8078, 0.7974, 0.5438], ["N", 0.037, 0.2407, 0.9377], ["N", 0.5875, 0.9576, 0.4875], ["N", 0.8619, 0.8479, 0.9808], ["N", 0.1129, 0.9513, 0.638], ["B", 0.2064, 0.078, 0.7402], ["N", 0.969, 0.5963, 0.6704], ["N", 0.1223, 0.1511, 0.451], ["N", 0.5509, 0.7071, 0.6333]]}, "structure_after_r2scan": {"lattice_angstrom": [[11.106, 0.0, 0.0], [0.0, 11.106, 0.0], [0.0, 0.0, 32.319]], "sites_fractional": [["Si", 0.9546, 0.0071, 0.4529], ["Ge", 0.2277, 0.2739, 0.4282], ["Si", 0.9879, 0.4881, 0.4197], ["Ge", 0.2717, 0.7869, 0.4166], ["Si", 0.4912, 0.958, 0.4411], ["Ge", 0.7723, 0.2734, 0.4331], ["Si", 0.5065, 0.4741, 0.4204], ["Ge", 0.7127, 0.6821, 0.4255], ["Si", 0.1132, 0.3727, 0.3782], ["Ge", 0.3906, 0.1323, 0.3978], ["Si", 0.09, 0.8889, 0.3961], ["Ge", 0.3757, 0.6156, 0.3839], ["Si", 0.6305, 0.357, 0.3814], ["Ge", 0.8821, 0.1226, 0.3937], ["Si", 0.6169, 0.8587, 0.3912], ["Ge", 0.8733, 0.6196, 0.3787], ["Si", 0.9946, 0.2387, 0.3428], ["Ge", 0.247, 0.0059, 0.352], ["Si", 0.0023, 0.7558, 0.3443], ["Ge", 0.2423, 0.5001, 0.3409], ["Si", 0.498, 0.239, 0.3435], ["Ge", 0.7448, 0.9969, 0.3486], ["Si", 0.5018, 0.746, 0.3432], ["Ge", 0.7426, 0.4932, 0.3401], ["Si", 0.1223, 0.125, 0.3007], ["Ge", 0.3778, 0.375, 0.3007], ["Si", 0.1223, 0.625, 0.3007], ["Ge", 0.3778, 0.875, 0.3007], ["Si", 0.6223, 0.125, 0.3007], ["Ge", 0.8778, 0.375, 0.3007], ["Si", 0.6223, 0.625, 0.3007], ["Ge", 0.8778, 0.875, 0.3007], ["Si", 0.0027, 0.0, 0.2577], ["Ge", 0.2472, 0.25, 0.2577], ["Si", 0.0027, 0.5, 0.2577], ["Ge", 0.2472, 0.75, 0.2577], ["Si", 0.5027, 0.0, 0.2577], ["Ge", 0.7472, 0.25, 0.2577], ["Si", 0.5027, 0.5, 0.2577], ["Ge", 0.7472, 0.75, 0.2577], ["Si", 0.1223, 0.375, 0.2148], ["Ge", 0.3778, 0.125, 0.2148], ["Si", 0.1223, 0.875, 0.2148], ["Ge", 0.3778, 0.625, 0.2148], ["Si", 0.6223, 0.375, 0.2148], ["Ge", 0.8778, 0.125, 0.2148], ["Si", 0.6223, 0.875, 0.2148], ["Ge", 0.8778, 0.625, 0.2148], ["Si", 0.0027, 0.25, 0.1718], ["Ge", 0.2472, 0.0, 0.1718], ["Si", 0.0027, 0.75, 0.1718], ["Ge", 0.2472, 0.5, 0.1718], ["Si", 0.5027, 0.25, 0.1718], ["Ge", 0.7472, 0.0, 0.1718], ["Si", 0.5027, 0.75, 0.1718], ["Ge", 0.7472, 0.5, 0.1718], ["Si", 0.1223, 0.125, 0.1289], ["Ge", 0.3778, 0.375, 0.1289], ["Si", 0.1223, 0.625, 0.1289], ["Ge", 0.3778, 0.875, 0.1289], ["Si", 0.6223, 0.125, 0.1289], ["Ge", 0.8778, 0.375, 0.1289], ["Si", 0.6223, 0.625, 0.1289], ["Ge", 0.8778, 0.875, 0.1289], ["Si", 0.0003, 0.0036, 0.0833], ["Ge", 0.2469, 0.2527, 0.0853], ["Si", 0.01, 0.4981, 0.0862], ["Ge", 0.243, 0.7475, 0.0832], ["Si", 0.5012, 0.0034, 0.0896], ["Ge", 0.749, 0.2523, 0.0857], ["Si", 0.5, 0.504, 0.084], ["Ge", 0.74, 0.7576, 0.0882], ["Si", 0.1236, 0.3692, 0.0391], ["Ge", 0.3927, 0.1352, 0.0466], ["Si", 0.1108, 0.8696, 0.0394], ["Ge", 0.3837, 0.6342, 0.0382], ["Si", 0.6154, 0.369, 0.0417], ["Ge", 0.8851, 0.1399, 0.0391], ["Si", 0.6221, 0.8916, 0.0461], ["Ge", 0.88, 0.6342, 0.0522], ["Si", 0.984, 0.2839, 0.9912], ["Ge", 0.2578, 0.007, 0.0089], ["Si", 0.9585, 0.756, 0.9977], ["Ge", 0.266, 0.4834, 0.9979], ["Si", 0.5546, 0.2002, 0.0002], ["Ge", 0.7125, 0.0498, 0.0055], ["Si", 0.4834, 0.8022, 0.0012], ["Ge", 0.7651, 0.494, 0.0114], ["N", 0.2999, 0.1311, 0.7262], ["N", 0.4844, 0.0238, 0.6924], ["B", 0.5608, 0.2325, 0.7751], ["N", 0.174, 0.1367, 0.99], ["B", 0.512, 0.7414, 0.9226], ["N", 0.9418, 0.9414, 0.7807], ["B", 0.2174, 0.3271, 0.5421], ["N", 0.5237, 0.5695, 0.8366], ["B", 0.7289, 0.8964, 0.5687], ["Si", 0.8962, 0.7855, 0.5822], ["Si", 0.715, 0.2826, 0.5272], ["N", 0.7535, 0.0355, 0.9477], ["B", 0.8561, 0.6774, 0.8353], ["N", 0.1082, 0.2607, 0.5336], ["Si", 0.4609, 0.7347, 0.8317], ["N", 0.3045, 0.0547, 0.836], ["N", 0.8751, 0.4095, 0.4472], ["N", 0.8062, 0.6516, 0.4726], ["B", 0.2172, 0.5333, 0.5859], ["N", 0.4991, 0.3797, 0.4643], ["B", 0.2033, 0.5276, 0.467], ["B", 0.682, 0.7279, 0.874], ["N", 0.3072, 0.6279, 0.579], ["B", 0.0415, 0.9996, 0.7605], ["N", 0.2969, 0.8164, 0.6359], ["B", 0.0113, 0.5429, 0.7062], ["N", 0.1428, 0.8536, 0.4964], ["B", 0.6602, 0.3651, 0.8817], ["N", 0.2455, 0.6323, 0.4924], ["B", 0.06, 0.8345, 0.5299], ["Si", 0.9938, 0.5355, 0.6229], ["N", 0.5031, 0.2881, 0.737], ["N", 0.8927, 0.4098, 0.9854], ["N", 0.0242, 0.878, 0.568], ["Si", 0.666, 0.1381, 0.9162], ["Si", 0.3562, 0.6605, 0.5298], ["N", 0.9183, 0.4576, 0.9049], ["N", 0.2577, 0.0657, 0.515], ["N", 0.5382, 0.5267, 0.7024], ["B", 0.8649, 0.6974, 0.6818], ["Si", 0.3452, 0.2844, 0.7245], ["N", 0.9398, 0.9171, 0.9125], ["N", 0.9334, 0.5745, 0.8258], ["B", 0.873, 0.8307, 0.8874], ["B", 0.1209, 0.6557, 0.9407], ["Si", 0.0931, 0.9029, 0.8988], ["Si", 0.501, 0.9269, 0.5381], ["N", 0.6053, 0.0631, 0.8723], ["N", 0.4576, 0.0807, 0.5485], ["B", 0.968, 0.6148, 0.5418], ["N", 0.9457, 0.5674, 0.7443], ["N", 0.5529, 0.1272, 0.6201], ["B", 0.5374, 0.0355, 0.6506], ["N", 0.8262, 0.9184, 0.4675], ["N", 0.8, 0.2286, 0.6244], ["Si", 0.4253, 0.0062, 0.8038], ["Si", 0.3811, 0.3965, 0.4984], ["N", 0.7066, 0.5208, 0.7829], ["Si", 0.5779, 0.4964, 0.4908], ["B", 0.8673, 0.3023, 0.594], ["B", 0.3877, 0.889, 0.9375], ["Si", 0.2523, 0.6844, 0.7967], ["B", 0.8719, 0.118, 0.6283], ["N", 0.4244, 0.9741, 0.9062], ["Si", 0.9084, 0.2991, 0.9028], ["N", 0.7078, 0.435, 0.5106], ["N", 0.8672, 0.0308, 0.6618], ["B", 0.5747, 0.826, 0.6171], ["B", 0.1879, 0.0126, 0.8226], ["N", 0.385, 0.7611, 0.9274], ["N", 0.4969, 0.8972, 0.8334], ["N", 0.5174, 0.7953, 0.7136], ["Si", 0.3744, 0.6885, 0.6253], ["Si", 0.6424, 0.2548, 0.6212], ["N", 0.3508, 0.5691, 0.6562], ["B", 0.8311, 0.9078, 0.6508], ["N", 0.1473, 0.5226, 0.6247], ["N", 0.7186, 0.4498, 0.8547], ["N", 0.5335, 0.1228, 0.799], ["N", 0.7477, 0.047, 0.8111], ["Si", 0.0225, 0.3833, 0.5502], ["B", 0.395, 0.0378, 0.7233], ["Si", 0.6066, 0.3847, 0.7073], ["N", 0.3037, 0.2106, 0.9121], ["N", 0.9841, 0.0689, 0.5026], ["N", 0.3799, 0.9112, 0.982], ["Si", 0.038, 0.5977, 0.7867], ["B", 0.3114, 0.4983, 0.929], ["N", 0.7454, 0.2683, 0.9022], ["N", 0.3379, 0.28, 0.5315], ["N", 0.7485, 0.3964, 0.7262], ["N", 0.7457, 0.6571, 0.6987], ["N", 0.6661, 0.2929, 0.7906], ["N", 0.3554, 0.541, 0.891], ["N", 0.3653, 0.4095, 0.9565], ["N", 0.2596, 0.4142, 0.4648], ["N", 0.1779, 0.4441, 0.5558], ["Si", 0.0198, 0.8482, 0.8162], ["B", 0.7076, 0.3963, 0.7714], ["N", 0.5973, 0.5781, 0.4453], ["Si", 0.2268, 0.4803, 0.6675], ["Si", 0.7151, 0.0248, 0.4933], ["Si", 0.1163, 0.7038, 0.4788], ["N", 0.9563, 0.0811, 0.594], ["B", 0.8383, 0.9966, 0.7948], ["N", 0.1867, 0.5415, 0.786], ["B", 0.032, 0.976, 0.5982], ["Si", 0.8756, 0.4592, 0.8536], ["N", 0.3074, 0.7251, 0.8442], ["N", 0.9128, 0.789, 0.8477], ["N", 0.3308, 0.3613, 0.6776], ["N", 0.8608, 0.2624, 0.5489], ["B", 0.0166, 0.3086, 0.8145], ["Si", 0.29, 0.6907, 0.8937], ["N", 0.7573, 0.0221, 0.5443], ["B", 0.5172, 0.9653, 0.8728], ["N", 0.7663, 0.5935, 0.9633], ["N", 0.7634, 0.7798, 0.9039], ["Si", 0.4504, 0.4559, 0.6652], ["N", 0.5941, 0.8712, 0.5741], ["N", 0.3811, 0.8266, 0.5285], ["N", 0.0759, 0.0209, 0.7182], ["N", 0.2085, 0.559, 0.9489], ["N", 0.3492, 0.8974, 0.4499], ["B", 0.1994, 0.8777, 0.6363], ["N", 0.7293, 0.6686, 0.8387], ["N", 0.5803, 0.7609, 0.9607], ["N", 0.3948, 0.9438, 0.7557], ["N", 0.5807, 0.3616, 0.6534], ["Si", 0.3115, 0.0682, 0.8895], ["N", 0.0762, 0.3235, 0.7805], ["N", 0.0924, 0.5754, 0.4472], ["N", 0.9548, 0.501, 0.5219], ["N", 0.0053, 0.6476, 0.962], ["Si", 0.8423, 0.7823, 0.4962], ["Si", 0.4325, 0.2997, 0.9252], ["B", 0.6615, 0.5511, 0.8273], ["Si", 0.8343, 0.5004, 0.4883], ["N", 0.5875, 0.914, 0.649], ["N", 0.9932, 0.7232, 0.5133], ["N", 0.1007, 0.7418, 0.7905], ["N", 0.7222, 0.1852, 0.4825], ["B", 0.8474, 0.9414, 0.9456], ["N", 0.5243, 0.383, 0.8882], ["B", 0.3545, 0.1431, 0.5313], ["Si", 0.1638, 0.1626, 0.9388], ["Si", 0.5846, 0.6689, 0.6876], ["N", 0.9434, 0.3132, 0.8486], ["N", 0.1079, 0.9346, 0.8465], ["B", 0.5388, 0.1476, 0.576], ["Si", 0.7341, 0.7426, 0.9546], ["N", 0.1498, 0.0363, 0.781], ["N", 0.9564, 0.6415, 0.5848], ["N", 0.5565, 0.7297, 0.882], ["N", 0.1252, 0.4761, 0.7076], ["Si", 0.9045, 0.5301, 0.9502], ["Si", 0.8912, 0.1029, 0.5457], ["B", 0.4359, 0.8163, 0.7485], ["Si", 0.7874, 0.5492, 0.7374], ["N", 0.4503, 0.5368, 0.5177], ["Si", 0.1213, 0.1428, 0.4998], ["N", 0.7981, 0.8652, 0.6108], ["N", 0.396, 0.7251, 0.7772], ["Si", 0.1813, 0.4096, 0.756], ["Si", 0.9963, 0.9572, 0.6794], ["N", 0.6114, 0.257, 0.5664], ["N", 0.9498, 0.398, 0.5995], ["N", 0.1498, 0.7504, 0.9112], ["N", 0.5433, 0.203, 0.9469], ["Si", 0.2818, 0.9169, 0.4992], ["B", 0.6374, 0.0833, 0.8269], ["B", 0.4676, 0.4974, 0.8701], ["N", 0.1793, 0.023, 0.9149], ["N", 0.8998, 0.8255, 0.6783], ["B", 0.5325, 0.901, 0.6892], ["N", 0.7911, 0.7952, 0.5437], ["N", 0.0165, 0.239, 0.9383], ["N", 0.5728, 0.9584, 0.4875], ["N", 0.8384, 0.8427, 0.9785], ["N", 0.096, 0.9486, 0.6368], ["B", 0.1894, 0.0724, 0.74], ["N", 0.951, 0.5934, 0.6699], ["N", 0.1259, 0.165, 0.4486], ["N", 0.5337, 0.7064, 0.6326]]}, "definitions": "The barrier for holes is the channel's valence edge less the insulator's, and that for electrons is the insulator's conduction edge less the channel's. By our own rule, the glass's valence edge passes over one filled level for every 20 anions, which in oxides usually puts it 0.2 to 0.7 eV under the highest, and with nitrogen can put it further. Its conduction edge passes over up to as many empty levels that are spread over fewer than ten atoms.", "notes_on_the_results": {"why_null": "Most of this design's stacks have no gap, so charge can cross their interfaces and pin the line-up. The mean barriers are left null, as are those of each stack with no gap."}, "run_times": ["r²SCAN and HSE06 on the channel's crystal in our DFT code (8 atoms): 40 s on 16 vCPUs (AMD EPYC).", "melt, quench and vibrations of the glass with PET-MAD, 6 runs (143 atoms): 3,336 to 3,526 s each on 4 vCPUs (AMD EPYC).", "r²SCAN relaxation of the glass in our DFT code, 5 runs (143 atoms): 139 to 373 s each on 16 vCPUs (AMD EPYC, Intel Xeon).", "levels of the glass in our DFT code, once with HSE06 and twice with dielectric-dependent PBE0, 5 runs (143 atoms): 157 to 304 s each on 16 vCPUs (AMD EPYC).", "r²SCAN relaxation of the glass in our DFT code, with no result: 268 s on 16 vCPUs (AMD EPYC).", "melt and quench of the insulator on the channel with PET-MAD, 10 runs (272 atoms): 706 to 1,615 s each on 16 vCPUs (AMD EPYC, Intel Xeon).", "r²SCAN relaxation of the stack in our DFT code, 10 runs (272 atoms): 162 to 262 s each on 16 vCPUs (AMD EPYC, Intel Xeon)."]}